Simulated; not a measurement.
{"step": "MoO2Br2* + Si* → MoO2Br* + SiBr*", "face": "hexagonal MoSi₂(10-11)", "about": "Part of a network of reactions for the thermal atomic layer deposition of MoSi2 on itself. The slab was cut from the crystal at rev-vdW-DF2's lattice (a = 4.612, c = 6.600 Å), and is 6.8 Å thick, with its lowest 45% of atoms held and Si outermost. In rev-vdW-DF2 it had the lowest surface energy, by only 0.7%, of 24 endings of 6 low-index faces that aren't polar, each in its smallest cell, at chemical potentials midway between those of the film's equilibria with its two neighbouring solids. In rev-vdW-DF2's tests of this slab with Cl, CO and an adatom, a finer k-mesh than the energies' moved an energy of adsorption by up to 0.02 eV (1.5%), a wider cell (where the site was the same) by 0.02 eV (1.3%), and more held layers by 0.03 eV (2.0%), where the percentages are of those energies' mean size. The solid MoSi2 of a cycle's reactions is the usual form, against which this one's static energy is +0.028 eV an atom in rev-vdW-DF2. The film is taken to be this form of the crystal, though it may grow in another, or be amorphous.", "method": "Plane-wave PAW DFT in our DFT code. rev-vdW-DF2 made the structures and vibrations, from starts that learned potentials proposed, and r²SCAN+rVV10, optB88-vdW and RPBE are single points on those structures. optB88-vdW is close kin to rev-vdW-DF2, so their agreement shows little, and RPBE has no dispersion, so it binds large fragments too weakly. A star marks what is adsorbed. Each fragment is alone in its cell on a clean face, where a film that grows is crowded and rough. Energies are electronic, with no zero-point energy unless they say so. The slab is Mo18Si42, with its lowest 27 atoms held, in a cell of 1.07 nm² by 22.5 Å, with a dipole correction. Its k-mesh is 2×2 shifted for structures and 3×3 for energies, which are extrapolated from a Gaussian smearing of 0.2 eV. Each energy had a search for lower electronic states. rev-vdW-DF2's also tested for a magnet, and the other methods have spin only where it found one. Wavenumbers are with the slab held still, so by the reduced mass the stretch of a bond to one of its atoms is too low, by up to about half where that atom is much the lighter. Reactants and products are each at their lowest found, and apart, from runs that aren't among those timed here. For a metal complex that any cycle doses, a whole silane, H2, O2, O3 and N2O, that is only among the forms in which it lands from the gas. Atoms count as bonded within 1.22 times the sum of their covalent radii plus 0.1 Å, and hollows of different stacking aren't told apart.", "search": "The learned potential PET-MAD began 18 scans and 40 guesses with the bonds half made, and refined the lowest, which it also tried at 24 other places. Another learned potential climbed from 32 copies of the lowest tops. DFT tried 4 of the lowest paths, and a lower one may exist. Moves between sites and conformers are taken to be faster than the step. One calculator jumped between all these structures, which is the likely cause of any warning on its trajectory's energy.", "known_errors": ["Against 15 barriers of small molecules on Ru, Rh, Ir and NiAl, derived from measurements (three are those of functionals that match molecular beams, one of them RPBE), the mean absolute error was 0.41 eV (46% of the mean size) in rev-vdW-DF2, 0.50 (55%) in r²SCAN+rVV10, 0.35 (39%) in optB88-vdW and 0.16 (18%) in RPBE. On average rev-vdW-DF2 put the 7 from the gas 0.56 eV (77%) too low, the 5 splittings on the surface 0.29 eV (31%) too low and the 3 recombinations 0.28 eV (22%) too high. In rev-vdW-DF2, 29 differences between them of over 0.2 eV (0.87 on average) were 58% off, and 86% had the right sign. So rev-vdW-DF2 missed our pass mark (0.2 eV and 25%, with differences under 50% off and 85% right in sign). RPBE met it. Trends between faces are barely tested. No measured case had a halogen, a precursor or a large ligand, or was on Mo or a silicide.", "In all 26 whole reactions that were checked against tabulated enthalpies (of metal halides, carbonyls and RuO₄), all four methods put the way from the gaseous precursor to the film too far uphill, by a mean 1.6 to 1.9 eV a molecule (47% to 57% of the mean size). Their spread doesn't show this error, and how it's shared among the steps is unknown.", "A random 162 steps were searched again on PET-MAD alone, about three times as hard and from another seed. In rev-vdW-DF2 its top was over 0.1 eV lower (about 14% of a typical barrier) in 24, and that much higher in 11. Only 10 of the lower ones were converged saddles that lead to the products, and those were at most 0.5 eV lower.", "As a test of the program alone, VASP made r²SCAN+rVV10 single points on the same structures for 1099 steps of smaller fragments without spin. Its barriers differed from our DFT code's by a mean 0.004 eV (0.6% of their mean size), and by at most 0.03."], "outcome": "The top is a saddle that was converged on DFT's forces, with a negative curvature along its mode. DFT relaxations from its two sides gave the structures before and after it. Those could stop at 0.05 eV/Å, so either may be a shelf and no true minimum.", "top_above_the_reactants_eV": {"rev-vdW-DF2": 0.83, "r²SCAN+rVV10": 1.07, "optB88-vdW": 0.82, "RPBE": 0.9, "range": "0.25 eV, 28% of their mean size (0.25 eV without RPBE)"}, "reaction_energy_eV": {"rev-vdW-DF2": -0.26, "r²SCAN+rVV10": -0.16, "optB88-vdW": -0.28, "RPBE": -0.42, "range": "0.26 eV, 93% of their mean size (0.12 eV without RPBE)", "signs": "agree"}, "rates": {"about": "By transition-state theory, at kT/h over the highest in free energy of the top and the two sides, with no tunnelling, diffusion or count of equivalent paths. Where two fragments meet, a constant is per site, and is to be multiplied by both coverages. The adsorbate's atoms vibrate harmonically on a rigid slab, with imaginary modes and those under 50 cm⁻¹ raised to that, which understates the entropy of what is loosely bound.", "°C": [200, 300, 400], "forward": {"rev-vdW-DF2_zero_point_change_to_the_top_eV": -0.01, "rev-vdW-DF2_prefactor_over_the_top_at_300_°C_per_s": "2.8e+12", "log10_rate_constant_per_s": {"rev-vdW-DF2": [3.7, 5.3, 6.3], "r²SCAN+rVV10": [1.2, 3.2, 4.5], "optB88-vdW": [3.8, 5.3, 6.4], "RPBE": [3.0, 4.6, 5.8], "range": [2.6, 2.1, 1.9], "range_without_RPBE": [2.6, 2.1, 1.9]}}, "backward": {"rev-vdW-DF2_zero_point_change_to_the_top_eV": -0.01, "rev-vdW-DF2_prefactor_over_the_top_at_300_°C_per_s": "1.2e+12", "log10_rate_constant_per_s": {"rev-vdW-DF2": [0.6, 2.6, 4.0], "r²SCAN+rVV10": [-0.9, 1.4, 3.0], "optB88-vdW": [0.5, 2.5, 3.9], "RPBE": [-1.9, 0.5, 2.2], "range": [2.5, 2.1, 1.8], "range_without_RPBE": [1.5, 1.2, 1.0]}}}, "in_rev-vdW-DF2": {"apart": {"MoO2Br2*": "Mo to 2 Mo and 3 Si; Br to 1 Si; O to 1 Mo and 1 Si; O to 1 Si", "Si*": "Si to 1 Mo and 4 Si", "MoO2Br*": "Mo to 2 Mo and 3 Si; O to 1 Si; O to 1 Mo and 1 Si", "SiBr*": "Si to 2 Mo and 3 Si"}, "along_the_path": {"before": {"eV_against_the_top_on_the_structures_mesh": -0.23, "parting_Mo1–Br2_Å": 2.5, "forming_Br2–Si6_Å": 3.57, "bonded": "Mo to 2 Mo and 3 Si; Br to 1 Si; O to 1 Mo and 1 Si; O to 1 Si; Si to 2 Mo and 3 Si"}, "top": {"eV_against_the_top_on_the_structures_mesh": 0.0, "parting_Mo1–Br2_Å": 2.79, "forming_Br2–Si6_Å": 2.59, "bonded": "Mo to 2 Mo and 3 Si; O to 1 Mo and 1 Si; O to 1 Si; Si to 2 Mo and 3 Si"}, "after": {"eV_against_the_top_on_the_structures_mesh": -0.94, "parting_Mo1–Br2_Å": 5.0, "forming_Br2–Si6_Å": 2.24, "bonded": "Mo to 2 Mo and 3 Si; O to 1 Mo and 1 Si; O to 1 Si; Si to 2 Mo and 3 Si"}}, "at_the_top": {"bonds_to_the_slab_Å": {"Mo1–Si(s)": [2.48, 3.06, 3.16], "Mo1–Mo(s)": [2.94, 2.96], "O4–Si(s)": [1.75], "O4–Mo(s)": [2.19], "O5–Si(s)": [1.67], "Si6–Mo(s)": [2.47, 2.58], "Si6–Si(s)": [2.56, 2.67, 2.87]}, "own_bonds_Å": {"Mo1–Br2": 2.79, "Mo1–Br3": 2.52, "Mo1–O4": 1.99, "Mo1–O5": 1.94, "Br2–Si6": 2.59}, "bader_charge_e": -1.98, "bader_charges_e": {"Mo1": 1.32, "Br2": -0.44, "Br3": -0.43, "O4": -1.32, "O5": -1.31, "Si6": 0.2}, "work_function_eV": {"clean": 5.07, "with_it": 5.13}, "d_band_centre_of_the_bonded_atoms_when_clean_eV": -0.19, "largest_move_of_a_slab_atom_Å": 0.47, "wavenumbers_cm-1": "24i 37 49 95 105 122 139 160 173 234 239 269 296 332 417 466 564 660", "structure_Å": "Mo1 0.00 0.00 1.00; Br2 1.13 2.15 2.37; Br3 1.29 -1.17 2.82; O4 -1.73 0.89 0.61; O5 -1.03 -1.64 0.90; Si6 2.37 3.36 0.45; Mo(s) 0.57 -1.02 -1.69; Mo(s) -0.87 1.81 -1.18; Si(s) 1.57 1.05 -0.61; Si(s) -1.61 -2.24 -0.54; Si(s) 2.62 -1.26 0.06; Si(s) -3.34 0.37 0.13; Mo(s) 3.63 2.38 -1.59; Mo(s) 2.24 5.23 -1.15; Si(s) 4.72 4.69 -0.53; Si(s) -0.08 3.90 -0.03"}}, "run_times": ["a search for a fragment's poses with the learned potential PET-MAD (65 atoms): 764 s on 16 vCPUs (Intel Xeon).", "a search for a step's saddles with the learned potential PET-MAD (66 atoms): 1,321 s on 16 vCPUs (AMD EPYC).", "rev-vdW-DF2 search for a saddle and its ends in our DFT code, with the learned potential PET-MAD choosing the steps, 2 runs (66 atoms): 582 to 1,449 s each on 16 vCPUs (Intel Xeon).", "rev-vdW-DF2 relaxation of a slab in our DFT code (60 atoms): 35 s on 16 vCPUs (Intel Xeon).", "rev-vdW-DF2 single point on a slab in our DFT code, with a search for lower electronic states, 3 runs (60 to 66 atoms): 17 to 202 s each on 16 vCPUs (AMD EPYC).", "r²SCAN+rVV10 single point on a slab in our DFT code, with a search for lower electronic states, 2 runs (60 to 66 atoms): 61 to 62 s each on 16 vCPUs (AMD EPYC).", "optB88-vdW single point on a slab in our DFT code, with a search for lower electronic states, 2 runs (60 to 66 atoms): 24 to 101 s each on 16 vCPUs (AMD EPYC, Intel Xeon).", "RPBE single point on a slab in our DFT code, with a search for lower electronic states, 2 runs (60 to 66 atoms): 34 to 54 s each on 16 vCPUs (Intel Xeon).", "searches for saddles and their ends with a learned potential, and not DFT (66 atoms): 24 s on one shared H100.", "rev-vdW-DF2 force constants of an adsorbate by finite differences in our DFT code (66 atoms): 428 s on 16 vCPUs (AMD EPYC)."]}